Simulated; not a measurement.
{"formula": "Mg2ZnN2", "space_group": "I4/mmm", "property": "point defect", "of": {"defect": "Li on Mg's site"}, "method": {"name": "HSE06 supercell at one k-point, with the atoms held where r²SCAN left them after a search in PBEsol, and corrected for its size", "program": "VASP 6.6.1, with our DFT code for the band gap and the permittivities, and pydefect 0.10.1 for the correction"}, "notes": ["Charges from +1 to −1 were calculated, in a supercell of 65 atoms whose images lie 10.0 Å apart. There, at one mean-value k-point, away from Γ, VASP relaxed eleven defect structures with PBEsol, and then, with r²SCAN, the best at each charge that the defect held. A relaxation stops, often at its first step in the second functional, once it is predicted to gain under 4 meV more in the first or 8 meV in the second, and that gain is counted. One that runs out of steps may have up to 50 meV left. The size correction (after Kumagai and Oba) uses a static permittivity of 11.7 to 12.7 by axis.", "Only the nearest neighbours are listed, so longer bonds may be left out.", "A shallow level's depth isn't the hybrid's own, since the model takes its mass and permittivity from the study in r²SCAN."], "caution": "Some of these results are doubtful; see the notes after them.", "structure": {"cell": {"a": 3.128, "c": 12.132}, "sites": [["Mg", "4e", 0, 0, 0.3277], ["Zn", "2a", 0, 0, 0], ["N", "4e", 0, 0, 0.1504]], "relaxed_in": "r²SCAN", "starting_structure": "a calculated one, made by putting other elements into a structure from the Materials Project or the Crystallography Open Database and relaxing it with the learned potential PET-OMat"}, "values": {"host_band_gap_eV": 1.33, "stable_charges": [0, -1], "transition_levels": [{"charges": "0/-1", "above_valence_band_eV": 0.08, "below_conduction_band_eV": 1.25, "kind": "shallow acceptor"}]}, "ground_state": {"method": "r²SCAN", "program": "our DFT code", "energy_above_hull_meV_per_atom": 62, "magnetic_order": "none"}, "notes_on_the_results": {"notes": ["VASP then ran HSE06 on two of the defect's structures and on the perfect cell, with the atoms held. Those are the states that were stable in r²SCAN or might become so, and the hybrid hasn't tested any other charge. The valence-band top is the perfect cell's highest level, moved by r²SCAN's step from its k-point to the true top, and the gap of 1.3 eV is HSE06's by our DFT code.", "As the Fermi level rises through the gap, the defect's charge goes from 0 to −1. (0/−1) is shallow: no deeper state of its hole was found, and a hydrogen-like model with a calculated band mass of 0.86 free-electron masses binds it by roughly 0.077 eV. No positive state was found to be stable in the gap.", "Counting from the valence-band top, the study from r²SCAN's energies, in the same gap, has (0/−1) shallow, about 0.077 eV from the valence-band top by a hydrogen-like model.", "At a charge of −1, it has 5 N at 2.18 to 2.32 Å, where Mg had 5 N at 2.15 to 2.23 Å.", "In HSE06 some of the charge is in a band at a charge of 0, so that state is left out.", "These further numbers aren't settled. A state at a charge of 0 isn't counted, since some of the charge is in a band. If it is counted, then by HSE06's own states, at 0 and −1, (0/−1) lies 0.34 eV above the valence-band top. The energy of so spread a hole depends on the cell. At its one k-point, the perfect crystal's highest filled level lies 0.10 eV below the valence-band top, and the hole gains up to 0.17 eV by exchange with itself.", "The remaining notes are on the crystal's structure and ground state.", "The crystal lies 62 meV per atom above another structure of this formula, one from our own calculations in space group I4/mmm too but with its atoms arranged differently.", "At its size, the gap in r²SCAN is typically 20 to 40% too narrow, by our tests, and can be under half the real one."], "on_the_method": {"known_error": "Only two deep acceptors' levels were checked, which were 0.06 and 0.13 eV deeper than measured."}}, "run_times": {"this_property": ["Our DFT code, r²SCAN single point (5 atoms, 144 k-points): 3 s on 4 vCPUs (Intel Xeon Platinum 8488C).", "Our DFT code, HSE06 single point with band energies (5 atoms, 243 k-points, bands at 2 k-points): 17 s on 16 vCPUs (Intel Xeon).", "Our DFT code, r²SCAN single point with band energies (5 atoms, 486 k-points, bands at 4 k-points): 3 s on 4 vCPUs (Intel Xeon 6975P-C).", "Our DFT code, r²SCAN DFPT Γ-point phonons, permittivity and Born charges with their ground state (5 atoms, 400 k-points, further k-points of its own for the field's response): 14 s on 16 vCPUs (AMD EPYC).", "pydefect, finite-size charge corrections, 12 runs: 1 to 3 s each on 4 vCPUs, summing to 25 s.", "Its runs, timed or not, include those on the perfect crystal, and the semilocal search for the defect's structures."]}}